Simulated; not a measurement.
{"formula": "YZnNpO6", "space_group": "P-31c", "property": "refractive index and optical absorption", "method": {"name": "r²SCAN by independent particles, moved to HSE06's gap, without excitons, local fields, phonons or spin–orbit coupling", "program": "dft", "known_error": "In our tests on 54 crystals with direct gaps over 1.2 eV, it missed the refractive index measured below the gap by 3% on average, while Abbe numbers were about a quarter too high, and absorption near the edge was often only half the measured."}, "notes": ["The onsets share the error of HSE06's gap. In our three tests on gaps that end in an empty f level, HSE06 without spin–orbit coupling lay 0 to 1.1 eV above the measured optical gap.", "Coordinates of k are in the reciprocal axes of the conventional cell.", "The remaining notes are on the crystal's structure and ground state.", "Where empty 5f levels set the gap, that in r²SCAN can be far narrower than a hybrid functional's, and we haven't tested it against measurement.", "With spin–orbit coupling a gap in r²SCAN is usually too narrow, so it needn't be nearer the real one than the gap without."], "caution": "Some of these results are doubtful; see the notes after them.", "values": {"refractive_index_at_long_wavelengths": 2.16, "electronic_permittivity": 4.68, "refractive_index_at_589_nm": 2.26, "refractive_index_at_589_nm_by_polarisation": {"across c": 2.3, "along c": 2.18}, "birefringence_at_long_wavelengths": 0.1, "birefringence_at_589_nm": 0.122, "abbe_number": 14, "onset_of_direct_absorption_at_1_per_μm_eV": 2.9, "onset_above_band_gap_eV": 0.05, "onset_of_direct_absorption_at_10_per_μm_eV": 3.81, "direct_absorption_at_589_nm_per_μm": 0, "efficiency_of_an_ideal_solar_cell_0.5_μm_thick_by_direct_absorption_percent": 4.8}, "structure": {"cell": {"a": 5.301, "c": 9.853}, "sites": [["Y", "2b", 0, 0, 0], ["Zn", "2c", "1/3", "2/3", 0.25], ["Np", "2d", "2/3", "1/3", 0.25], ["O", "12i", 0.0128, 0.355, 0.6365]], "relaxed_in": "r²SCAN", "starting_structure": "a calculated one from the Alexandria database"}, "ground_state": {"method": "r²SCAN", "program": "dft", "energy_above_hull_meV_per_atom": 68, "magnetic_order": "none"}, "notes_on_the_results": {"notes": ["Every transition is moved up by 1.75 eV, which makes the least direct gap 2.87 eV, as in HSE06. That is also its band gap, to within 0.02 eV.", "The transition across r²SCAN's least direct gap, at a point near k = (0.33, 0.33, 0.15), is forbidden or nearly so: its Kane energy 2|p|²/m is under 0.01 eV. No transition at that point up to 3.0 eV higher has a mean Kane energy of 1 eV.", "The polarisations' onsets lie close together: their spread, from where one reaches 1 per μm to where all do, is 0.02 eV.", "Up to 10 eV, the mean ε₂, smoothed by 0.1 eV, has 6 peaks, of which the lowest in energy and the most prominent are 0.36 at 3.0 eV, 6.3 at 4.5 eV, 7.7 at 7.4 eV and 5.8 at 8.9 eV.", "Sunlight (AM1.5G) offers 2.7 mA/cm² above the band gap of 2.85 eV, of which a film 500 nm thick on a mirror, with no reflection at its front, absorbs 2.0. With only the radiative loss of a perfect absorber with that gap, a film's efficiency would be 4.8%. That is as uncertain as the absorption near the edge.", "The shift exceeds the gap that it corrects, so the strength of the absorption near the edge is uncertain. With an empty 5f shell, the real absorption can begin far under HSE06's gap. UO₃'s begins about 1 eV under it (Wei et al., Chem. Sci. 16, 6744, 2025), and uranyl salts absorb from 2.5 eV (Skrodzki et al., Sci. Rep. 8, 11629, 2018), though our HSE06 gives UO₂F₂ a gap of 5.0 eV. If p, d or f levels of Np form a band edge, spin–orbit coupling mixes them, which can brighten a weak or forbidden transition, though not one that parity forbids. r²SCAN misplaces the f levels of Np, so the transitions from or to them are unreliable.", "Spin–orbit coupling, which is left out, narrows the least direct gap by 0.28 eV, and may move the onsets by as much. The Abbe number would be lower, with the edge so near to blue light."]}, "run_times": {"this_property": ["HSE06 single point with band energies (18 atoms, 75 k-points, bands at 6 k-points): 1.8 min on 16 vCPUs (Intel Xeon).", "r²SCAN single point with independent-particle optics, 2 runs (18 atoms, 75 k-points): 22 s (1 k-point for the optics, 58 empty bands) and 6.3 min (87 empty bands, k·p interpolation between the k-points) on 4 vCPUs (Intel Xeon).", "Together these used 56 vCPU-minutes."]}}